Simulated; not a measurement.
{"formula": "Ba2BN2F", "space_group": "Pnma", "property": "point defect", "of": {"defect": "F on N's site", "site": ["N", "4c", 0.3111, 0.25, 0.7397]}, "method": {"name": "HSE06 supercell at one k-point, with the atoms held where r²SCAN left them after a search in PBEsol, and corrected for its size", "program": "VASP 6.6.1, with our DFT code for the band gap and the permittivities, and pydefect 0.10.1 for the correction"}, "notes": ["VASP then ran HSE06 on six of the defect's structures and on the perfect cell, with the atoms held. Those are the states that were stable in r²SCAN or might become so, and the hybrid hasn't tested any other charge. The valence-band top is the perfect cell's highest level, moved by r²SCAN's step from its k-point to the true top, and the gap of 3.7 eV is HSE06's by our DFT code.", "Only the nearest neighbours are listed, so longer bonds may be left out.", "The remaining notes are on the crystal's structure and ground state.", "The gap in r²SCAN is typically 20 to 30% too narrow, by our tests."], "caution": "Some of these results are doubtful; see the notes after them.", "structure": {"cell": {"a": 10.607, "b": 4.192, "c": 10.536}, "sites": [["Ba", "4c", 0.0287, 0.25, 0.1654], ["Ba", "4c", 0.1777, 0.25, 0.5144], ["B", "4c", 0.2226, 0.25, 0.8299], ["N", "4c", 0.1422, 0.25, 0.9293], ["N", "4c", 0.3111, 0.25, 0.7397], ["F", "4c", 0.4495, 0.25, 0.0949]], "relaxed_in": "r²SCAN", "starting_structure": "a guess, made by putting other elements into another crystal's structure, and relaxing or resizing it with learned potentials"}, "values": {"host_band_gap_eV": 3.69, "stable_charges": [2, 0, -1], "transition_levels": [{"charges": "+2/0", "above_valence_band_eV": 0.95, "below_conduction_band_eV": 2.74}, {"charges": "0/-1", "above_valence_band_eV": 3.4, "below_conduction_band_eV": 0.29}]}, "ground_state": {"method": "r²SCAN", "program": "our DFT code", "energy_above_hull_meV_per_atom": 0, "magnetic_order": "none"}, "notes_on_the_results": {"notes": ["Charges from +2 to −4 were calculated, in a supercell of 72 atoms whose images lie 10.5 Å apart. There, at one mean-value k-point, away from Γ, VASP relaxed 26 defect structures with PBEsol, and then, with r²SCAN, the best at each charge that the defect held. A relaxation stops, often at its first step in the second functional, once it is predicted to gain under 4 meV more in the first or 8 meV in the second, and that gain is counted. One that runs out of steps may have up to 50 meV left. The size correction (after Kumagai and Oba) uses a static permittivity of 12.8 to 13.0 by axis. Of two sites it is on the one that is lowest at a charge of +2, by 0.46 eV in PBEsol. Its other charges were started only there, and on another site its levels may differ.", "As the Fermi level rises through the gap, the defect's charge goes from +2 to 0, then −1. (+2/0) lies 0.95 eV above the valence-band top and 2.74 eV below the conduction-band bottom. It takes more than one electron at once (negative U), and there the charge +1 lies 0.28 eV higher. (0/−1) lies 3.40 eV above the valence-band top and 0.29 eV below the conduction-band bottom.", "Counting from the valence-band top, the study from r²SCAN's energies, in the same gap, has (+2/0) at 0.85 eV; (0/−1) at 3.30 eV; (−1/−2) at 3.64 eV.", "At a charge of +2, it has 1 B at 1.33 Å, where N had 1 B at 1.34 Å, and lies 0.3 Å off the site. At a charge of 0, it has 5 Ba at 2.64 to 3.20 Å, 3 F at 2.68 to 2.95 Å and 1 B at 2.89 Å, where N had 1 B at 1.34 Å and 2 Ba at 2.81 Å, and lies 1.8 Å off the site. At a charge of −1, with one unpaired electron and 71% of the atoms' spin on one B, one N and six Ba, it has 3 Ba at 2.61 to 2.70 Å, 3 F at 2.67 to 2.96 Å and 1 B at 2.94 Å, where N had 1 B at 1.34 Å and 2 Ba at 2.81 Å, and lies 1.8 Å off the site.", "HSE06 often makes so wide a gap too narrow, by a few tenths of an eV or, in the widest, by over 2 eV, so levels may lie further from one edge or both than is given, and one just inside the true gap may be missed."], "on_the_method": {"known_error": "This sort of defect wasn't checked systematically, but donors' levels deeper than 0.1 eV were 0.3 eV from measured ones on average, and anion vacancies' 0.5 eV."}}, "run_times": {"this_property": ["Our DFT code, r²SCAN single point (24 atoms, 24 k-points): 17 s on 4 vCPUs (AMD EPYC).", "Our DFT code, HSE06 single point with band energies (24 atoms, 32 k-points, bands at 1 k-point): 1.7 min on 32 vCPUs (AMD EPYC).", "Our DFT code, r²SCAN single point with band energies (24 atoms, 63 k-points, bands at 4 k-points): 26 s on 4 vCPUs (AMD EPYC).", "Our DFT code, r²SCAN DFPT Γ-point phonons, permittivity and Born charges with their ground state (24 atoms, 32 k-points, further k-points of its own for the field's response): 66 s on 16 vCPUs (AMD EPYC).", "pydefect, finite-size charge corrections, 33 runs: 1 to 3 s each on 4 vCPUs (AMD EPYC), summing to 69 s.", "Its runs, timed or not, include those on the perfect crystal, and the semilocal search for the defect's structures."]}}